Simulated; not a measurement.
{"title": "The binding of O–P pairs in Cu", "host": {"structure": "face-centred cubic", "space_group": "Fm-3m (225)", "sites_in_the_supercell": 108, "its_shortest_side_Å": 10.7}, "method": "Plane-wave PAW DFT in VASP 6.6.1, at 0 K and with no zero-point energy, in one periodic supercell of the ideal crystal. The learned potential PET-MAD proposed starts, and r²SCAN relaxed them. PBEsol and RPBE are single points on those structures, scaled to each one's own volume, and might themselves prefer others. All three share r²SCAN's corrections for a denser k-mesh and for elastic images. Relaxations were at a fixed lattice, at 420 eV on a 2×2×2 shifted mesh. The pairs' began shaken, and any symmetry that they nearly ended with was then made exact. The guests' values are from final single points at 500 eV, on a 4×4×4 shifted mesh, with Gaussian smearing of 0.2 eV extrapolated to none. The denser mesh is 6×6×6 shifted, with r²SCAN's density held, so VASP warns of its stress and forces, which aren't used. The potential relaxed 33 placings of the pair, and r²SCAN 4 of those: the nearest few, and the potential's lowest. So a lower form, or a bound one further apart, can have been missed. Sites are compared without the correction for images, with a replaced atom going to the bulk. No run with a guest had spin.", "definitions": "A binding energy is the total energy of the two lone guests' cells, less that of the pair's cell and the perfect one, so it's positive where they attract. It's corrected for each cell's elastic energy with its periodic images, by point dipoles in an anisotropic continuum, from r²SCAN's stresses and stiffness in all three methods. Each guest is on the site that r²SCAN found lowest for it alone, of those listed as tried, and may shift in a pair. Only the lowest place of each sort is given, and another, such as a second kind of void, can lie within 0.03 eV. The host lacks only the atoms that the guests replace. No further vacancy, antisite or third guest takes part, and nothing precipitates, though any of those may lie far lower. Spins are collinear, with no spin–orbit coupling. A relaxation volume is that by which the free crystal would swell, and a moment is that in the atom's own sphere. A guest's neighbours are the host's atoms up to 0.35 Å beyond its nearest. A lone guest's offset of under 0.1 Å from its site may only be left from a shaken start.", "lab_check": "Pairs of a substitutional and an interstitial guest missed our mark against measurements. For O with Ti, V and Ta in Nb, r²SCAN binds too weakly by 0.19, 0.14 and 0.24 eV (27, 25 and 80%), so its mean error is 37% of their mean binding, where the mark was 30%. The signs and the order are right. Those measurements (Lauf and Altstetter, Acta Metall. 27, 1979) rest on a model of trapping in alloys of a few per cent. No other host, and no interstitial but O, was checked.", "known_errors": "The cell's size is probably the largest error. Going from 108 to 256 atoms moved r²SCAN's binding energy of the closest pair by 0.004 eV (2%) for Al–Al in Cu and 0.005 (10%) for Cu–Cu in Al, but by 0.08 (48%) for Ti–O in Al, whose greatest fell by 0.06 (60%). So one of under about 0.1 eV may be the cell's, even where the methods agree. Relaxing at the coarser settings can leave 0.02 eV, which is 20% of a weak binding of 0.1 eV. In five cases, denser meshes moved r²SCAN's by up to 0.024 eV (at most 14% of a case's largest), and the other two methods', with the shared correction, by up to 0.04 (at most 42%). In two, a higher cutoff with harder datasets moved them by up to 0.008 eV (5%). Those tests moved a lone guest's relaxation volume by up to 1.3 Å³ (20%). A harder search with the same potential, from another seed, found no lower pair in 6 of 6 cases. All these tests were in Al or Cu, but for one of the self-consistent mesh in Mo. Halving the smearing moves a binding energy by 0.005 eV on average (5% of a weak one), and by up to 0.025. No second code has repeated these values.", "host's_volume_per_atom_Å³": {"r²SCAN": 11.39, "PBEsol": 11.31, "RPBE": 12.41}, "lone_guests_in_r²SCAN": {"O": {"site": "between the sites", "other_sites_tried_eV_above_it": {"off-centre in a vacancy of Cu": 0.25}, "neighbours_Å": "6 Cu at 1.97", "Bader_charge": -1.14, "relaxation_volume_Å³": 11.6, "principal_elastic_dipoles_eV": [11.8, 11.8, 11.8]}, "P": {"site": "in place of Cu", "other_sites_tried_eV_above_it": {"between the sites": 2.35}, "neighbours_Å": "12 Cu at 2.53", "off_its_site_Å": 0.0, "Bader_charge": -0.57, "relaxation_volume_Å³": 1.1, "principal_elastic_dipoles_eV": [1.2, 1.2, 1.2]}}, "pairs": [{"distance_Å": 1.64, "binding_energy_eV": {"r²SCAN": 0.465, "PBEsol": 0.505, "RPBE": 0.555}, "of_which_the_corrections_eV": {"for_images": 0.004, "to_the_densest_mesh": -0.005}, "r²SCAN": {"shared_neighbours": 0, "host's_largest_move_Å": 0.14, "O": {"neighbours_Å": "4 Cu at 2.09", "Bader_charge": -1.37}, "P": {"neighbours_Å": "4 Cu at 2.22", "off_its_site_Å": 0.65, "Bader_charge": 0.38}}}, {"distance_Å": 3.24, "binding_energy_eV": {"r²SCAN": 0.016, "PBEsol": -0.012, "RPBE": 0.029}, "of_which_the_corrections_eV": {"for_images": 0.008, "to_the_densest_mesh": -0.025}, "r²SCAN": {"shared_neighbours": 3, "host's_largest_move_Å": 0.2, "O": {"neighbours_Å": "3 Cu at 1.96, 3 Cu at 1.98", "Bader_charge": -1.16}, "P": {"neighbours_Å": "3 Cu at 2.41, 6 Cu at 2.55, 3 Cu at 2.73", "off_its_site_Å": 0.19, "Bader_charge": -0.56}}}, {"distance_Å": 3.98, "binding_energy_eV": {"r²SCAN": -0.008, "PBEsol": -0.006, "RPBE": -0.002}, "of_which_the_corrections_eV": {"for_images": 0.003, "to_the_densest_mesh": -0.028}, "r²SCAN": {"shared_neighbours": 1, "host's_largest_move_Å": 0.24, "O": {"neighbours_Å": "3 Cu at 1.96, 1 Cu at 1.97, 1 Cu at 1.98, 1 Cu at 1.99", "Bader_charge": -1.14}, "P": {"neighbours_Å": "1 Cu at 2.38, 1 Cu at 2.49, 4 Cu at 2.51, 1 Cu at 2.52, 1 Cu at 2.54, 2 Cu at 2.56, 2 Cu at 2.60", "off_its_site_Å": 0.04, "Bader_charge": -0.56}}}], "greatest_binding_energy_of_these_eV": {"r²SCAN": 0.465, "PBEsol": 0.505, "RPBE": 0.555}, "the_methods'_agreement": {"the_closest_form": "attracts in r²SCAN, PBEsol and RPBE", "each_method's_lowest_form": "attracts in r²SCAN, PBEsol and RPBE", "methods_that_prefer_another_form_than_r²SCAN's_by_over_0.02_eV": "none"}, "pairing_constant": {"about": "The number of pairs over the product of the lone guests' numbers, all three counted per host atom, in a dilute solution at equilibrium. It's summed over the listed forms that bind, each by its number of orientations, and has no vibrational or magnetic entropy, so it's good only to an order of magnitude at best. It's less sure where a lone guest rattles on its site, as F does in Cu, whose 24 orientations could as well count as one. The guests may not move fast enough to reach it.", "log10_at_100_°C": {"r²SCAN": 7.1, "PBEsol": 7.6, "RPBE": 8.3}, "log10_at_400_°C": {"r²SCAN": 4.3, "PBEsol": 4.6, "RPBE": 4.9}}, "atoms_near_r²SCAN's_lowest_pair_Å": "O 0.00 0.00 0.00; P 0.00 0.00 -1.64; Cu -1.90 0.00 0.87; Cu 0.00 -1.90 0.87; Cu 1.90 0.00 0.87; Cu 0.00 1.90 0.87; Cu -1.89 0.00 -2.82; Cu 0.00 -1.89 -2.82; Cu 1.89 0.00 -2.82; Cu 0.00 1.89 -2.82; Cu -1.83 -1.83 -1.02; Cu -1.83 1.83 -1.02; Cu 1.83 -1.83 -1.02; Cu 1.83 1.83 -1.02; Cu 0.00 0.00 2.70; Cu 0.00 0.00 -4.61", "doubts": ["Some of these results are doubtful; see the notes after them."], "notes_on_the_results": {"doubts": ["At 3.24 and 3.98 Å, the correction to the densest mesh is over half the size of r²SCAN's binding energy, and a denser one could change it again. The methods share that correction, so their agreement doesn't test it."]}, "run_times": ["a reference's energy against its size, by r²SCAN in VASP (1 atoms): 138 s on 32 vCPUs (AMD EPYC).", "a reference's energy against its size, by PBEsol in VASP (1 atoms): 50 s on 32 vCPUs (AMD EPYC).", "a reference's energy against its size, by RPBE in VASP (1 atoms): 55 s on 32 vCPUs (AMD EPYC).", "a relaxation by r²SCAN at the quick settings, in VASP, 16 runs (108 to 109 atoms): 539 to 5,994 s each on 32 vCPUs (AMD EPYC, Intel Xeon).", "the strained host, for its stiffness, by r²SCAN in VASP, 6 runs (1 atoms): 391 to 592 s each on 32 vCPUs (AMD EPYC).", "tests of the perfect cell for a distortion and a moment, by r²SCAN in VASP (108 atoms): 4,659 s on 32 vCPUs (AMD EPYC).", "a single point by r²SCAN at the final settings, and on a denser mesh with its density held, in VASP, 9 runs (108 to 109 atoms): 1,331 to 7,288 s each on 32 vCPUs (AMD EPYC, Intel Xeon).", "a search with the learned potential PET-MAD, 8 runs: 32 to 179 s each on 8 vCPUs (AMD EPYC, Intel Xeon).", "a single point by PBEsol at the final settings, in VASP, 6 runs (108 to 109 atoms): 366 to 2,967 s each on 32 vCPUs (AMD EPYC, Intel Xeon).", "a single point by RPBE at the final settings, in VASP, 6 runs (108 to 109 atoms): 449 to 2,963 s each on 32 vCPUs (AMD EPYC)."]}